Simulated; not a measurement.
{"formula": "RbBaScSi3O9", "space_group": "P2_1/c", "property": "point defect", "of": {"defect": "K on Ba's site"}, "method": {"name": "r²SCAN supercell at one k-point, searched from several starting structures in PBEsol, relaxed in VASP, given its energies by single points in our DFT code, corrected for its size, and set against HSE06's band edges", "program": "VASP 6.6.1 for the supercells' structures, with our DFT code for their energies, our DFT code for the band edges and the permittivity, and pydefect 0.10.1 for the correction", "known_error": "Twenty-four acceptors' levels were 0.26 eV from measured ones on average, and mostly too deep, and localised holes were up to 0.8 eV too deep; formation energies were 0.5 eV off for Schottky and Frenkel pairs, nearly all in halides, and a like calculation of neutral oxygen vacancies was 0.8 eV off. All those tests but the oxygen vacancies' had VASP's energies for the supercells, and not our DFT code's. The cells weren't relaxed again in our DFT code, which would usually change the energies only slightly. A capture's relaxation and emission peak are more sensitive to that."}, "notes": ["Charges from +1 to −1 were calculated, in a supercell of 120 atoms whose images lie 12.4 Å apart. There, at one mean-value k-point, away from Γ, VASP relaxed ten defect structures with PBEsol, and then, with r²SCAN, the best at each charge that the defect held. A relaxation stops, often at its first step in the second functional, once it is predicted to gain under 4 meV more in the first or 8 meV in the second, and that gain is counted. One that runs out of steps may have up to 50 meV left. The size correction (after Kumagai and Oba) uses a static permittivity of 8.5 to 10.1 by axis.", "The remaining notes are on the crystal's structure and ground state.", "The gap in r²SCAN is typically 20 to 30% too narrow, by our tests."], "caution": "Some of these results are doubtful; see the notes after them.", "structure": {"cell": {"a": 6.97, "b": 10.226, "c": 13.758, "beta": 120.36}, "sites": [["Rb", "4e", 0.1648, 0.0537, 0.4207], ["Ba", "4e", 0.1711, 0.0588, 0.9122], ["Sc", "4e", 0.4777, 0.5039, 0.7343], ["Si", "4e", 0.1155, 0.2482, 0.6229], ["Si", "4e", 0.2503, 0.7465, 0.816], ["Si", "4e", 0.3698, 0.7357, 0.058], ["O", "4e", 0.0092, 0.2478, 0.2067], ["O", "4e", 0.0998, 0.7149, 0.0048], ["O", "4e", 0.1939, 0.1072, 0.1107], ["O", "4e", 0.2408, 0.6297, 0.7364], ["O", "4e", 0.2793, 0.1275, 0.6536], ["O", "4e", 0.3014, 0.6069, 0.295], ["O", "4e", 0.4097, 0.706, 0.9498], ["O", "4e", 0.44, 0.6132, 0.5899], ["O", "4e", 0.4945, 0.1252, 0.352]], "relaxed_in": "r²SCAN", "starting_structure": "a measured one from the Crystallography Open Database"}, "values": {"host_band_gap_eV": 6.5, "stable_charges": [0, -1], "further_charges_may_be_stable": true, "transition_levels": [{"charges": "0/-1", "above_valence_band_eV": 1.49, "below_conduction_band_eV": 5.02, "kind": "hole localised at the defect"}], "formation_energy_with_fermi_level_at_valence_band_top_eV": {"0": 1.04, "-1": 2.52}, "formation_energy_with_fermi_level_in_mid_gap_eV": -0.73, "growth_for_these_energies": {"favours_the_defect": "most", "chemical_potentials_from_elements_at_0_K_eV": {"K": -2.83, "Ba": -6.37}, "in_equilibrium_with": ["O₂ gas at 1000 K and 1 bar", "solid Rb₂Si₂O₅ (structure by analogy)", "solid KScSi₂O₆ from our own calculations"]}, "unpaired_electrons": {"0": 1, "-1": 0}, "capture_of_a_carrier": {"charge_before": 0, "captures": "electron", "zero_phonon_line_eV": 5.02, "relaxation_energy_eV": 1.36, "mean_phonon_energy_meV": 74, "huang_rhys_factor": 18.4, "classical_barrier_to_nonradiative_capture_eV": 2.45, "emission_peak_if_radiative_eV": 3.66, "emission_width_at_300_K_eV": 0.79}}, "ground_state": {"method": "r²SCAN", "program": "our DFT code", "energy_above_hull_meV_per_atom": 0, "magnetic_order": "none"}, "notes_on_the_results": {"notes": ["Aligned by the mean electrostatic potential, HSE06's valence-band top lies 0.80 eV below r²SCAN's, and its conduction-band bottom 0.24 eV above r²SCAN's, whose gap is 5.46 eV with the supercell's settings. Unless it is said below, a deep level stays put while those edges move, so its depth changes by that edge's shift.", "The formation energies and levels are from single points in our DFT code with r²SCAN, at the same k-point, on the structures that VASP relaxed: the perfect cell's and the defect's at charges of +1 and −1, and also as the trapped hole distorts it. The elements' energies are our DFT code's too, as the chemical potentials are. The structures, the spins, the orbitals that decide which states count and the relaxation that follows a capture are VASP's. So are r²SCAN's own gap and band edges above, and the energy by which the perfect crystal traps a carrier, which therefore compares only roughly with the energies here.", "At the level (0/−1) the hole is localised on a single O (one with 2 Rb, 1 Sc and 1 Si neighbours). Its energy is taken from the orbital that it empties, in the distorted cell with that orbital filled, since r²SCAN would spread it out, and moves with the valence-band top from r²SCAN to HSE06. It isn't known whether the defect can turn positive, since no starting structure put a second hole into the first one's distortion.", "At a charge of −1, it has 6 O at 2.68 to 3.11 Å, where Ba had 7 O at 2.65 to 3.16 Å (of which 1 O is now 3.38 Å away). At a charge of 0 the defect has the localised hole. 76% of its orbital is on one O, with 10% on another O nearby. The first O's bond to Si, of 1.59 Å, lengthens by 0.06 Å, its bond to Sc, of 2.05 Å, lengthens by 0.22 Å, and its 2 bonds to Rb, of 2.99 to 3.15 Å, lengthen by between 0.10 and 0.22 Å.", "At a charge of 0 the defect can capture an electron from the conduction-band bottom, which frees 5.02 eV. The atoms then move, by 3.1 amu^½ Å in mass-weighted distance, and give 1.36 eV to phonons, so the emission peaks at 3.66 eV. Of that relaxation, 0.37 eV is the correction for the cell's size, mostly for the ions' polarisation beyond it. The motion and its forces are only those within the cell. By the forces that set off that motion, the phonons' mean energy is 74 meV, and so the Huang–Rhys factor is 18. That makes the band 0.75 eV wide at half its height in the cold, and 0.79 eV at 300 K. The two states' parabolas cross 2.5 eV up, which is the classical barrier to capture without light. Any error in HSE06's gap passes into these energies. Stiff modes rule the phonons' mean energy, so the Huang–Rhys factor is a lower bound. The electron is taken from its band's edge, though by this method it first traps itself in this crystal, by 0.37 eV, which would lower the zero-phonon line by as much. In our tests in GaN, this method's emission peaks were 0.15 to 0.9 eV too low.", "By this method a hole also traps itself in the perfect crystal, by 1.05 eV, so no more than the rest of its depth binds it to the defect.", "With the Fermi level at the valence-band top, the formation energy is 2.94 eV at a charge of +1. By these runs that charge is never stable, and in a larger cell the defect may not keep it.", "O₂ is taken as no richer than at 1000 K and 1 bar, and all else is at 0 K. With the Fermi level less than 3.98 eV below the conduction-band bottom its energy is below zero, so it would form until it had pushed the Fermi level back.", "Only the nearest neighbours are listed, so longer bonds may be left out. HSE06 often makes so wide a gap too narrow, by a few tenths of an eV or, in the widest, by over 2 eV, so levels may lie further from one edge or both than is given, and one just inside the true gap may be missed. The edges' error also passes into the formation energies of charged states, and of those with a shallow or localised carrier."]}, "run_times": {"this_property": ["Our DFT code, r²SCAN single point (60 atoms, 12 k-points): 15 s on 16 vCPUs (Intel Xeon).", "Our DFT code, HSE06 single point with band energies (60 atoms, 8 k-points, bands at 1 k-point): 5.2 min on 32 vCPUs (Intel Xeon).", "Our DFT code, r²SCAN single point with band energies (60 atoms, 36 k-points, bands at 4 k-points): 16 s on 16 vCPUs (AMD EPYC).", "Our DFT code, r²SCAN DFPT Γ-point phonons, permittivity and Born charges with their ground state (60 atoms, 12 k-points, further k-points of its own for the field's response): 4.9 min on 16 vCPUs (Intel Xeon).", "pydefect, finite-size charge corrections, 20 runs: 2 to 5 s each on 4 vCPUs, summing to 45 s.", "Our DFT code, r²SCAN single point, 4 runs (120 atoms, 1 k-point): from 41 s to 2.2 min (charged cell) on 4 vCPUs (Intel Xeon), summing to 6.6 min.", "Our DFT code, r²SCAN single point with band energies (60 atoms, 36 k-points, bands at 12 k-points): 2.9 min on 4 vCPUs (Intel Xeon).", "Its runs, timed or not, include those on the perfect crystal, and any on an element, but not those behind its hull of competing phases."]}}